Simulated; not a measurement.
{"formula": "Mg3MoN4", "space_group": "C2/m", "property": "large polarons", "method": {"name": "r²SCAN, by Fröhlich's model and Feynman's solution of it, from the band masses, the Born charges and the vibrations at Γ", "program": "dft", "known_error": "In our tests on six simple semiconductors and halides, the electrons' coupling lay within 20% of the value that follows from measurements in five (listed by Devreese, arXiv:cond-mat/0004497) and was half of it in CuCl (whose measured phonon we took from memory), and holes, edges of d or f bands and compounds of Pb, Bi or Po weren't tested."}, "notes": ["Masses are in electron masses, at the polar phonons' energy from each band edge, and α is the Fröhlich coupling. The model leaves out short-range forces, which can trap a carrier whatever its α.", "Here k is in the reciprocal vectors of the cell that is given.", "The remaining notes are on the crystal's structure and ground state.", "The gap in r²SCAN is typically 20 to 30% too narrow, by our tests."], "caution": "The crystal's structure or ground state is in some doubt; see the notes after the results.", "values": {"electron_frohlich_coupling": 1.85, "electron_polaron_binding_meV": 153, "electron_polaron_mass_m_e": 2.5, "hole_frohlich_coupling": 1.39, "hole_polaron_binding_meV": 114, "hole_polaron_mass_m_e": 1.3, "mean_longitudinal_polar_phonon_meV": 81}, "structure": {"cell": {"a": 9.08, "b": 7.12, "c": 6.028, "beta": 90.48}, "sites": [["Mg", "4i", 0.1138, 0, 0.3238], ["Mg", "8j", 0.1175, 0.2678, 0.8317], ["Mo", "4i", 0.3316, 0, 0.6696], ["N", "4i", 0.1247, 0, 0.682], ["N", "4i", 0.3568, 0, 0.3663], ["N", "8j", 0.1234, 0.2755, 0.18]], "relaxed_in": "r²SCAN", "starting_structure": "a calculated one from the Materials Project"}, "ground_state": {"method": "r²SCAN", "program": "dft", "energy_above_hull_meV_per_atom": 30, "magnetic_order": "none"}, "notes_on_the_results": {"notes": ["ε∞ is 5.29 and ε₀ is 12.1, and 1/ε∞ − 1/ε₀, as a mean over directions, is 0.104. The longitudinal polar modes that screen most lie between 49 and 111 meV.", "Electrons, at the zone-boundary point k = (1, 0, 0): the conductivity mass is 1.8, and α uses ⟨√m⟩² = 1.8. Summed over the polar modes, α is 1.85, and with a mean phonon of 81 meV the length √(ħ/2mω) is 5.1 Å. That is only a few atomic spacings, so the model's values are rough. The polaron is bound by 153 meV, and its mass is 2.5. Another valley at the zone-boundary point k = (0, 0, 0.5), 0.10 eV further from the gap, is left out.", "Holes, at Γ: the conductivity mass is 0.96, and α uses ⟨√m⟩² = 1.0. Summed over the polar modes, α is 1.39, and with a mean phonon of 81 meV the length √(ħ/2mω) is 6.7 Å. The polaron is bound by 114 meV, and its mass is 1.3. With the band's anisotropy, the coupling is taken to add to the polaron's mass as α = 1.56 would in a round band. By direction and band, the masses run from about 0.59 to 2.1 or more, so one mass stands for them only roughly.", "The remaining notes are on the crystal's structure and ground state.", "The crystal lies 30 meV per atom above another structure of this formula, one from the Materials Project in space group Pmn2_1."]}, "run_times": {"this_property": ["r²SCAN DFPT Γ-point phonons, permittivity and Born charges with their ground state (16 atoms, 90 k-points, further k-points of its own for the field's response): 35 s on 16 vCPUs (AMD EPYC).", "r²SCAN single point with band energies, 2 runs (16 atoms, 48 k-points, bands at 105 k-points): 7 to 10 s each on 16 vCPUs (AMD EPYC).", "r²SCAN single point with band energies, 3 runs (16 atoms, 48 k-points, bands at 5 k-points): 8 s each on 4 vCPUs (AMD EPYC), summing to 24 s.", "Together these used 15 vCPU-minutes."]}}